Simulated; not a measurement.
{"formula": "YSc3(BO3)4", "space_group": "R32", "property": "spin–orbit splittings at the band edges", "method": {"name": "r²SCAN with spin–orbit coupling", "program": "dft", "known_error": "In our tests on 11 semiconductors with no atom heavier than tellurium, r²SCAN's split-off energies were typically 5% under the measured ones (in Carrier and Wei, arXiv:cond-mat/0403409), while its gaps are usually too narrow, and its spin splittings have had only one test against measurement (Sakano et al., arXiv:1205.3005)."}, "notes": ["The bands, and so the gap, were made self-consistent with spin–orbit coupling, with no atom moved.", "Coordinates of k are in the reciprocal axes of the conventional cell.", "The remaining notes are on the crystal's structure and ground state.", "The gap in r²SCAN is typically 20 to 30% too narrow, by our tests."], "structure": {"cell": {"a": 9.745, "c": 7.873}, "sites": [["Y", "3a", 0, 0, 0], ["Sc", "9d", 0.5451, 0, 0], ["B", "3b", 0, 0, 0.5], ["B", "9e", 0.4544, 0, 0.5], ["O", "9e", 0.5948, 0, 0.5], ["O", "9e", 0.8593, 0, 0.5], ["O", "18f", 0.0166, 0.2054, 0.1755]], "relaxed_in": "r²SCAN", "starting_structure": "a calculated one from the Alexandria database"}, "values": {"r²SCAN_gap_without_the_coupling_eV": 5.13, "r²SCAN_gap_with_the_coupling_eV": 5.13, "valence_top_at": "Γ", "conduction_bottom_at": "near k = (0, 0.99, 0.06)", "valence_spin_splitting_meV": 0, "valence_spin_splitting_coefficient_α_eV_Å": "under 0.05", "conduction_spin_splitting_meV": 3}, "ground_state": {"method": "r²SCAN", "program": "dft", "energy_above_hull_meV_per_atom": 18, "magnetic_order": "none"}, "notes_on_the_results": {"notes": ["Without the coupling, the valence edge at Γ has three levels within 250 meV. With it, the second pair of levels there lies 249 meV lower than the first, and the third 251 meV lower. The closest fit to one threefold level has a split-off energy of 3.2 meV. That doesn't count as a value, since unrelated levels can fit so small an energy by chance.", "Without the coupling, the conduction edge isn't a threefold level that lies clear of the other bands, so it gets no split-off energy.", "Spins at the valence edge: the band's two branches lie within 1 meV of each other. Near Γ they have no splitting that is linear in k, or one with a coefficient under 0.05 eV Å. The fit gives about 0.012, which is too small to be resolved here.", "Spins at the conduction edge: the band's two branches lie 2.5 meV apart. The edge is a valley away from the k-points at which time reversal makes them meet, so it has no linear coefficient."]}, "run_times": {"this_property": ["r²SCAN+SOC single point with band energies (20 atoms, 54 k-points, with a search for the band edges over many further k-points): 30 s on 16 vCPUs (AMD EPYC)."]}}